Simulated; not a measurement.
{"formula": "Mn2SnS6", "space_group": "C2/m", "property": "magnetic ground state among collinear orders", "method": {"name": "r²SCAN+rVV10", "program": "dft", "known_error": "On insulators without a U in our tests, it told rightly whether a magnet has a net moment or is an antiferromagnet in 124 of 135, missed measured ordered moments by 0.4 μB on average, and gave an order to 9 of 22 that really have none. Its competing phases and elements may have used one too. Put on one zero, their energies agreed within 0.13 meV per atom in nine of ten, but about one magnetic run in fifty ended in another state."}, "notes": ["The moments are spins alone, and a site's is that within a sphere whose radius is about 0.4 of its atom's shortest bond.", "A label such as S1 counts that element's sites, in the structure's order.", "The values with spin–orbit coupling rest on a further run, with no atom moved and the spins started along c. All the others leave it out.", "Without a U, the gap in r²SCAN+rVV10 of a compound with moments on an open d shell can be several times too narrow."], "caution": "Some of these results are doubtful; see the notes after them.", "structure": {"cell": {"a": 13.09, "b": 3.481, "c": 8.176, "beta": 105.53}, "sites": [["Mn", "4i", 0.3286, 0, 0.6633], ["Sn", "2a", 0, 0, 0], ["S", "4i", 0.1499, 0, 0.5193], ["S", "4i", 0.1981, 0, 0.1547], ["S", "4i", 0.5156, 0, 0.784]], "relaxed_in": "r²SCAN+rVV10", "starting_structure": "a calculated one from the Alexandria database"}, "values": {"magnetic_order": "antiferromagnetic", "kind_of_order_is_decided_in_this_method": true, "net_moment_μB_per_formula_unit": 0.0, "site_moments_μB": {"Mn": [3.04, -3.04], "S1": [0.14, -0.14], "S2": [0.08, -0.08], "S3": [0.04, -0.04]}, "with_spin_orbit": {"sizes_of_spin_moments_μB": {"Mn": 3.04}}, "without_it_on_the_same_k_points": {"sizes_of_spin_moments_μB": {"Mn": 3.04}}, "list_of_orders": [{"order": "the ground state's order (spins opposed in none of the Mn–Mn pairs at 3.38 Å, none at 5.81 Å and all at 6.11 Å)", "energy_meV_per_magnetic_atom": -4.3}, {"order": "spins opposed in none of the Mn–Mn pairs at 3.38 Å, all at 5.81 Å and all at 6.11 Å", "energy_meV_per_magnetic_atom": -3.4}, {"order": "parallel spins", "energy_meV_per_magnetic_atom": 0}, {"order": "spins opposed in none of the Mn–Mn pairs at 3.38 Å, all at 5.81 Å and none at 6.11 Å", "energy_meV_per_magnetic_atom": 2.9}, {"order": "spins opposed in all of the Mn–Mn pairs at 3.38 Å, none at 5.81 Å and all at 6.11 Å", "energy_meV_per_magnetic_atom": 28}]}, "ground_state": {"method": "r²SCAN+rVV10", "program": "dft", "energy_above_hull_meV_per_atom": 28}, "notes_on_the_results": {"notes": ["By their coarse meshes of k-points, the list's energies can be several meV off.", "The crystal's relaxation moved far from the starting structure.", "Spins are parallel out to 5.97 Å, and opposed in all of the Mn–Mn pairs at 6.10 Å and in all at 6.61 Å. The spins form (001) layers 2.6 to 5.3 Å apart, two up and two down.", "This is the lowest state found from 17 collinear starts. The list's distances and energies, per Mn, are from rougher runs with fewer k-points, on the structure relaxed from parallel spins. With the two compared states relaxed and with the full k-points, this state lies 4.5 meV per Mn below parallel spins. The list leaves out further states, from +29 up."]}}